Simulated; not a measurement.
{"formula": "Nb3V3Sb2", "space_group": "R32", "property": "electric field gradients and quadrupole couplings", "method": {"name": "r²SCAN", "program": "dft", "known_error": "In our tests on 74 crystals, 83 quadrupole couplings of various elements lay typically 10% from the measured ones, and within 25% four times in five, though small ones can be far off."}, "notes": ["The gradients are for atoms at rest. Vzz is the tensor's principal value of largest size. A coupling is the size of eQVzz/h, for the isotope's tabulated quadrupole moment Q (Stone, IAEA, INDC(NDS)-0833, 2021).", "Spin–orbit coupling is left out, which can move the gradients at and beside Sb. In our tests it moved some heavy elements' by next to nothing, and Bi's in Bi₂Se₃ by over half."], "caution": "Some of these results are doubtful; see the notes after them.", "values": {"sites": {"Nb": {"Vzz_1e21_V_per_m2": 1.82, "asymmetry": 0.53, "isotope": "93Nb", "quadrupole_coupling_size_MHz": 14.1, "highest_NQR_line_MHz": 2.29}, "V": {"Vzz_1e21_V_per_m2": -2.03, "asymmetry": 0.16, "isotope": "51V", "quadrupole_coupling_size_MHz": 2.55, "highest_NQR_line_MHz": 0.544}, "Sb": {"Vzz_1e21_V_per_m2": 0.22, "asymmetry": 0.0, "Vzz_axis": "along c", "isotope": "121Sb", "quadrupole_coupling_size_MHz": 2.85, "highest_NQR_line_MHz": 0.854}}}, "structure": {"cell": {"a": 7.249, "c": 8.8}, "sites": [["Nb", "9d", 0.2465, 0, 0], ["V", "9e", 0.7426, 0, 0.5], ["Sb", "6c", 0, 0, 0.2608]], "relaxed_in": "r²SCAN", "starting_structure": "a calculated one from the Open Quantum Materials Database"}, "ground_state": {"method": "r²SCAN", "program": "dft", "energy_above_hull_meV_per_atom": 45, "magnetic_order": "none"}, "notes_on_the_results": {"notes": ["By Löwdin's projections, Sb's p orbital along the axis of Vzz holds 1.21 electrons, and the two across it 1.21 each on average. These counts move charge from anions to cations, so they compare only between sites with like neighbours, and to about 0.03 electron. In our tests an imbalance of under 0.2 electron followed the gradient poorly.", "At Nb and V, a coarser mesh of k-points may change the gradient by up to a quarter, or by 0.04 × 10²¹ V/m² where it is small."]}, "run_times": {"this_property": ["r²SCAN single point with electric field gradients (8 atoms, 3,456 k-points): 24 s on 16 vCPUs (AMD EPYC).", "r²SCAN single point with electric field gradients (8 atoms, 1,458 k-points): 80 s on 4 vCPUs (AMD EPYC).", "r²SCAN single point (8 atoms, 686 k-points): 40 s on 4 vCPUs (AMD EPYC).", "Together these used 14 vCPU-minutes."]}}